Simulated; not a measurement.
{"formula": "SrAgCuSe2", "space_group": "C2/m", "property": "spin–orbit splittings at the band edges", "method": {"name": "r²SCAN with spin–orbit coupling", "program": "dft", "known_error": "In our tests on 11 semiconductors with no atom heavier than tellurium, r²SCAN's split-off energies were typically 5% under the measured ones (in Carrier and Wei, arXiv:cond-mat/0403409), while its gaps are usually too narrow, and its spin splittings have had only one test against measurement (Sakano et al., arXiv:1205.3005)."}, "notes": ["The bands, and so the gap, were made self-consistent with spin–orbit coupling, with no atom moved.", "The crystal has an inversion, which with time reversal keeps every level twofold, so no band's spins are split.", "The remaining notes are on the crystal's structure and ground state.", "r²SCAN puts Cu's and Ag's filled d levels too high, so such a compound's gap is typically 0.6 to 1.1 eV too narrow, and can close."], "caution": "The crystal's structure or ground state is in some doubt; see the notes after the results.", "values": {"r²SCAN_gap_without_the_coupling_eV": 0.76, "r²SCAN_gap_with_the_coupling_eV": 0.74, "valence_top_at": "Γ", "conduction_bottom_at": "Γ", "valence_spin_splitting_meV": 0, "valence_spin_splitting_coefficient_α_eV_Å": 0, "conduction_spin_splitting_meV": 0, "conduction_spin_splitting_coefficient_α_eV_Å": 0}, "structure": {"cell": {"a": 12.372, "b": 4.167, "c": 10.07, "beta": 118.92}, "sites": [["Ag", "4i", 0.0823, 0, 0.4239], ["Sr", "4i", 0.3226, 0, 0.8406], ["Cu", "4i", 0.4236, 0, 0.2472], ["Se", "4i", 0.0738, 0, 0.8778], ["Se", "4i", 0.3186, 0, 0.3934]], "relaxed_in": "r²SCAN", "starting_structure": "a calculated one from the Alexandria database"}, "ground_state": {"method": "r²SCAN", "program": "dft", "energy_above_hull_meV_per_atom": 94, "magnetic_order": "none"}, "notes_on_the_results": {"notes": ["Without the coupling, neither edge is a threefold level that lies clear of the other bands, so no split-off energy is given.", "The remaining notes are on the crystal's structure and ground state.", "The crystal's relaxation moved far from the starting structure."]}, "run_times": {"this_property": ["r²SCAN+SOC single point with band energies (10 atoms, 81 k-points, with a search for the band edges over many further k-points): 19 s on 16 vCPUs (AMD EPYC)."]}}